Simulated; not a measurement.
{"formula": "WNi9Sn2", "space_group": "P4/mmm", "property": "Mössbauer parameters", "of": {"nucleus": "119Sn"}, "method": {"name": "r²SCAN", "program": "dft", "known_error": "In our tests its isomer shifts missed 27 measured ones by 0.12 mm/s on average, and its splittings were typically a quarter off, and too large for tin(II)."}, "notes": ["The parameters are for atoms at rest. Velocities are for the γ ray of 23.87 keV. The splitting has the sign of eQVzz, for the excited level's tabulated quadrupole moment Q of −132 mb (Stone, IAEA, INDC(NDS)-0833, 2021).", "The isomer shift is against CaSnO₃ or SnO₂, from the density at the nucleus by a straight line that is fitted to the measured shifts of 27 sites. How well it ranks similar crystals hasn't been tested.", "Spin–orbit coupling is left out, which can move the gradients at and beside W and Sn. In our tests it moved some heavy elements' by next to nothing, and Bi's in Bi₂Se₃ by over half."], "values": {"sites": {"Sn": {"isomer_shift_mm_per_s": 1.34, "quadrupole_splitting_mm_per_s": -0.13, "Vzz_1e21_V_per_m2": 1.56, "asymmetry": 0, "Vzz_axis": "along c"}}}, "structure": {"cell": {"a": 3.659, "c": 10.982}, "sites": [["W", "1a", 0, 0, 0], ["Ni", "1c", 0.5, 0.5, 0], ["Ni", "2e", 0, 0.5, 0.5], ["Ni", "2h", 0.5, 0.5, 0.3272], ["Ni", "4i", 0, 0.5, 0.1558], ["Sn", "2g", 0, 0, 0.3328]], "relaxed_in": "r²SCAN", "starting_structure": "a calculated one from the Alexandria database"}, "ground_state": {"method": "r²SCAN", "program": "dft", "energy_above_hull_meV_per_atom": 33, "magnetic_order": "none"}, "notes_on_the_results": {"notes": ["By Löwdin's projections, Sn's valence shell holds 1.45 s and 3.13 p electrons, of which the p orbital along the axis of Vzz holds 1.06 electrons, and the two across it 1.04 each on average. These counts move charge from anions to cations, so they compare only between sites with like neighbours, and to about 0.03 electron. In our tests an imbalance of under 0.2 electron followed the gradient poorly. In a few test crystals an s electron was worth about +3.6 mm/s of shift, and a p electron −0.4."]}, "run_times": {"this_property": ["r²SCAN single point with electric field gradients (12 atoms, 1,152 k-points): 31 s on 16 vCPUs (Intel Xeon).", "r²SCAN single point with electric field gradients (12 atoms, 588 k-points): 64 s on 4 vCPUs (Intel Xeon).", "r²SCAN single point (12 atoms, 588 k-points): 73 s on 4 vCPUs (Intel Xeon).", "Together these used 17 vCPU-minutes."]}}